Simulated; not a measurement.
{"title": "On amorphous Al₂O₃ with 7.2 F per nm², AlCl(CH₃)₂ hands one CH₃ to one Al atom, and leaves with one of the surface's halogen atoms", "sort": "barrier of a ligand exchange", "process": "A model of a step in thermal atomic layer etching. Materials and reagents are varied systematically, so this pair needn't be a known or workable etch.", "equation": "F* + AlCl(CH₃)₂ → CH₃* + AlFCl(CH₃)", "notation": "A star marks what is bound to the surface. Each gas is the one written molecule, though some would condense or form dimers, as those of Al and Ga do strongly.", "surface": "amorphous Al₂O₃ with 7.2 F per nm². The reacting atom is one of the top Al atoms, chosen for its bonds to F. It starts with 2 O and 2 F as neighbours, of which 1 F is terminal. Only paths that hand the ligand to that atom were searched.", "series": [{"series": "On fluorides and fluorinated surfaces, AlCl(CH₃)₂ hands one CH₃ to a metal atom, and leaves with one of the surface's halogen atoms", "what_changes": "the surface", "here": "amorphous Al₂O₃ with 7.2 F per nm²"}, {"series": "On surfaces of Al₂O₃ that end in a halide, AlCl(CH₃)₂ hands one CH₃ to a metal atom, and leaves with one of the surface's halogen atoms", "what_changes": "the face or the site", "here": "amorphous Al₂O₃ with 7.2 F per nm²"}, {"series": "On amorphous Al₂O₃ with 7.2 F per nm², a reagent hands one CH₃ to one Al atom, and leaves with one of the surface's halogen atoms", "what_changes": "the reagent", "here": "AlCl(CH₃)₂"}], "method": {"slab": "The slab was cut from a glass that the learned potential PET-MAD-S 1.6 quenched from the melt, and that r²SCAN+rVV10 relaxed to zero stress. Its lower part is held, and carries three split water molecules. That potential placed the water, and annealed the slab, and r²SCAN+rVV10 then chose among several forms. The top's F atoms took the places of the hydroxyls from four split water molecules. A search with that potential then led to a lower form of its top, which DFT confirmed and relaxed. For this record DFT relaxed all but the 52 held atoms of the slab's 103 (Al₃₆H₆O₅₃F₈), in a periodic cell of 10.36 by 10.70 Å at 90° (1.11 nm²) that is 27.5 Å high.", "dft": "Plane-wave PAW DFT, with a cutoff of 570 eV (around which the plane waves fade out), the Γ point alone, Gaussian smearing of 0.02 eV and a dipole correction. Each gas is one molecule in a box, at the same cutoff. Structures were converged on r²SCAN+rVV10's own forces, to 0.03 eV/Å unless a doubt says otherwise, by our optimiser, in which a learned potential only chooses the next point. Each energy is then a single point with a search for lower electronic states, magnetic ones included. The values in HSE06-D3(BJ), rev-vdW-DF2, RPBE and ωB97M-V are such single points on r²SCAN+rVV10's structures, and not those methods' own minima or saddles. RPBE has no dispersion term, so can put a state that dispersion binds, as it does a large adsorbed molecule, far too high.", "search": "Paths were searched with the potential PET-MAD (PET-MAD-S 1.6, learned from r²SCAN without spin), with D3(BJ) added. From 26 choices of reacting atoms it relaxed 224 poses with the bonds half made, tried to climb from 43 of them to saddles, and drove the bonds from 20 other starts, and found 19 paths, repeats included. The choices were of these sorts: Al goes to a terminal F of the same Al atom; Al goes to a terminal F that isn't bonded to that Al atom; Al goes to a bridging F of the same Al atom; Al goes to a bridging F that isn't bonded to that Al atom. 6 of the lowest paths were then tried in DFT. The record gives one that runs downhill from the gas if there is one, and otherwise the lowest, preferring those without side reactions. Each saddle has a negative curvature in DFT, and was followed down on both sides. A lower path, or another reaction altogether, may exist. Any barrier between the gas and the path's start wasn't searched for in DFT. Where a path's products lie above its saddle, it was ranked mostly by their energy in the potential. The potential also searched for deeper bound states, from about 30 starts in which the ligand had already passed. In r²SCAN+rVV10, none had a rise to the products over 0.1 eV above the path's largest.", "zero_point_terms": "They are harmonic, from the vibrations of 15 atoms at and around the reacting bonds, with all the others held.", "warnings": "The optimiser's points go through the program's interface for dynamics, which can warn of a trajectory's energy whenever the search jumps to an unrelated structure. A real change of electronic state at a given structure shows against its single point, and is then listed as a doubt."}, "known_errors": ["This sort missed our check against the temperatures at which chlorosilanes begin to exchange Cl for F on fluoride powders, which tests only an order. Over 14 cases, the path's highest point over the free reagent in r²SCAN+rVV10 put 16 of 22 like pairs (73%) in the measured order, where the mark was 75% and chance gives 50%. No other reagent or sort of surface was tested. Si(CH₃)₄, which doesn't react, lay above SiCl₄ on 5 of the 5 fluorides that have both values, where the mark was 5 of 6. No single step's measured barrier was found.", "A search with twice the effort and another seed led DFT to a highest saddle or a product over 0.1 eV lower in 8 of 28 repeated cases (by up to 1.19 eV), and to another sort of outcome in 3. On bare oxides alone, it found a lower one in 4 of 7. A finer k-mesh changed 14 cases' energies by 0.003 eV on average (0.4% of their mean size), and by at most 0.01.", "Molecules and crystals passed our check of the changes between like cases, against measured or tabulated enthalpies, which include the vibrations that these energies lack. r²SCAN+rVV10's mean errors, with their shares of the enthalpies' mean size, were 0.17 eV (5%) for 19 sublimations of halides, 0.10 eV (9%) for 13 gaseous dimers and adducts, 0.31 eV (33%) for 9 gas reactions that each exchange two to four F for Cl (half of it from InF₃ alone) and 0.33 eV (35%) for 4 reactions that form gaseous acetylacetonates. In the first two groups its values mostly lie above the enthalpies. On r²SCAN+rVV10's structures the four shares were 4, 8, 50 and 52% in HSE06-D3(BJ); 11, 10, 39 and 46% in rev-vdW-DF2; 43, 42, 41 and 53% in RPBE; 4, 5, 35 and 24% in ωB97M-V.", "Energies are electronic ones, extrapolated to no smearing, with no zero-point, thermal or entropy terms and no spin–orbit coupling. They hold for this slab and coverage, and the slab's size wasn't varied for this case."], "doubts": ["This is one patch of 1.1 nm² of one glass, whose sites differ from each other and from other patches'.", "Some of these results are doubtful; see the notes after them."], "reacting_bonds": {"site_and_mechanism": "Al goes to a terminal F of the same Al atom", "bonds_to_form": ["C106–Al84", "Al104–F101"], "bonds_to_break": ["Al104–C106"], "bonds_free_to_break_or_stay": ["F101–Al84"]}, "outcome": "One saddle was found on the path. The step's largest rise is from the adsorbed complex to the products apart.", "values": [{"quantity": "barrier", "definition": "The energy of the saddle less that of the adsorbed complex. The path itself starts 0.67 eV above the latter, and no barrier between those two was calculated.", "eV": {"r²SCAN+rVV10": 1.02, "HSE06-D3(BJ)": 1.08, "rev-vdW-DF2": 0.94, "RPBE": 0.93, "ωB97M-V": 1.0}, "agreement": "The slab's 4 methods with dispersion span 0.14 eV, or 14% of r²SCAN+rVV10's value.", "zero_point_term_to_add_eV": {"r²SCAN+rVV10": -0.01}}, {"quantity": "saddle's energy from the gas", "definition": "The energy of the saddle less that of the reactants apart. It's negative where the saddle lies below the gas's level.", "eV": {"r²SCAN+rVV10": -0.96, "HSE06-D3(BJ)": -0.95, "rev-vdW-DF2": -0.77, "RPBE": 0.03, "ωB97M-V": -0.95}, "agreement": "The slab's 4 methods with dispersion agree on the sign, and span 0.19 eV, or 20% of r²SCAN+rVV10's value.", "zero_point_term_to_add_eV": {"r²SCAN+rVV10": 0.04}}, {"quantity": "reverse barrier", "definition": "The energy of the saddle less that of the path's end.", "eV": {"r²SCAN+rVV10": 0.48, "HSE06-D3(BJ)": 0.53, "rev-vdW-DF2": 0.47, "RPBE": 0.46, "ωB97M-V": 0.48}, "agreement": "The slab's 4 methods with dispersion span 0.06 eV, or 13% of r²SCAN+rVV10's value.", "zero_point_term_to_add_eV": {"r²SCAN+rVV10": -0.02}}, {"quantity": "largest rise", "definition": "Each method's own largest rise from one state to a later one, between the reactants and the products, among the states that it calculated. In r²SCAN+rVV10 it's from the adsorbed complex to the products apart.", "eV": {"r²SCAN+rVV10": 1.88, "HSE06-D3(BJ)": 1.89, "rev-vdW-DF2": 1.56, "RPBE": 0.93, "ωB97M-V": 1.82}, "agreement": "The slab's 4 methods with dispersion span 0.33 eV, or 18% of r²SCAN+rVV10's value.", "zero_point_term_to_add_eV": {"r²SCAN+rVV10": -0.04}}, {"quantity": "adsorption energy", "definition": "The energy of the adsorbed complex less that of the reactants apart. It's negative where the gas binds. That state is a chemically bound adduct, with Al104–F101 formed. Only places near the reacting sites were searched.", "eV": {"r²SCAN+rVV10": -1.98, "HSE06-D3(BJ)": -2.03, "rev-vdW-DF2": -1.71, "RPBE": -0.9, "ωB97M-V": -1.95}, "agreement": "The slab's 4 methods with dispersion agree on the sign, and span 0.32 eV, or 16% of r²SCAN+rVV10's value. RPBE, without dispersion, has the same sign as r²SCAN+rVV10.", "zero_point_term_to_add_eV": {"r²SCAN+rVV10": 0.05}}, {"quantity": "reaction energy", "definition": "The energy of the products apart less that of the reactants apart. It's negative where the step releases energy. The surface after was relaxed from this path's end, and may not be in its lowest form.", "eV": {"r²SCAN+rVV10": -0.1, "HSE06-D3(BJ)": -0.13, "rev-vdW-DF2": -0.15, "RPBE": -0.06, "ωB97M-V": -0.14}, "agreement": "The slab's 4 methods with dispersion agree on the sign, and span 0.05 eV. RPBE, without dispersion, has the same sign as r²SCAN+rVV10.", "zero_point_term_to_add_eV": {"r²SCAN+rVV10": 0.01}}, {"quantity": "reaction energy before anything leaves", "definition": "The energy of the path's end less that of the reactants apart.", "eV": {"r²SCAN+rVV10": -1.45, "HSE06-D3(BJ)": -1.48, "rev-vdW-DF2": -1.25, "RPBE": -0.44, "ωB97M-V": -1.43}, "agreement": "The slab's 4 methods with dispersion agree on the sign, and span 0.23 eV, or 16% of r²SCAN+rVV10's value. RPBE, without dispersion, has the same sign as r²SCAN+rVV10.", "zero_point_term_to_add_eV": {"r²SCAN+rVV10": 0.06}}, {"quantity": "desorption energy of what leaves", "definition": "The energy of the products apart less that of the path's end. It includes the surface's relaxation afterwards, and no barrier to it was searched for.", "eV": {"r²SCAN+rVV10": 1.34, "HSE06-D3(BJ)": 1.35, "rev-vdW-DF2": 1.1, "RPBE": 0.38, "ωB97M-V": 1.3}, "agreement": "The slab's 4 methods with dispersion agree on the sign, and span 0.25 eV, or 19% of r²SCAN+rVV10's value. RPBE, without dispersion, has the same sign as r²SCAN+rVV10.", "zero_point_term_to_add_eV": {"r²SCAN+rVV10": -0.05}}, {"quantity": "reaction energy once the surface has settled", "definition": "The same equation's energy, with the surface after in the lowest form that a separate search found for the ligand on that atom. It was relaxed by DFT, at a cutoff of 570 eV throughout, and no path to it was calculated. This record's doubts don't cover that form. In that form the metal atom has moved by 2.9 Å, and the value includes that.", "eV": {"r²SCAN+rVV10": -0.19, "rev-vdW-DF2": -0.38, "RPBE": -0.52, "HSE06-D3(BJ)": -0.17, "ωB97M-V": -0.33}, "agreement": "The slab's 4 methods with dispersion agree on the sign, and span 0.21 eV, or 111% of r²SCAN+rVV10's value. RPBE, without dispersion, has the same sign as r²SCAN+rVV10."}], "rate_constants": {"about": "log₁₀ of rates in s⁻¹ over one saddle at one site, by harmonic transition-state theory. Each takes its method's energies, and r²SCAN+rVV10's quantum vibrations of the atoms that the zero-point terms cover, with those under 50 cm⁻¹ raised to that. The spread is that of the methods with dispersion. It isn't the whole error, since tunnelling, other paths, anharmonic motion and the other atoms' entropy are left out. None is given where a barrier is too low for the theory, or from a molecule that the method binds by under 3kT. They haven't been checked against measurements, and aren't rates of growth or etching.", "tables": [{"of": "From the adsorbed complex over the saddle. The molecule can desorb instead, so this doesn't rank gases by how readily they react. The products lie above this saddle, so the whole step can be far slower.", "rates": [{"celsius": 150, "log10_per_second": {"r²SCAN+rVV10": 0.5, "HSE06-D3(BJ)": -0.2, "rev-vdW-DF2": 1.5, "RPBE": 1.5, "ωB97M-V": 0.7}, "spread_in_decades": 1.7}, {"celsius": 250, "log10_per_second": {"r²SCAN+rVV10": 2.8, "HSE06-D3(BJ)": 2.2, "rev-vdW-DF2": 3.6, "RPBE": 3.6, "ωB97M-V": 2.9}, "spread_in_decades": 1.4}, {"celsius": 350, "log10_per_second": {"r²SCAN+rVV10": 4.3, "HSE06-D3(BJ)": 3.9, "rev-vdW-DF2": 5.0, "RPBE": 5.1, "ωB97M-V": 4.5}, "spread_in_decades": 1.1}]}, {"of": "Backwards from the path's end over the saddle. The molecule can desorb instead, so this doesn't rank gases by how readily they react.", "rates": [{"celsius": 150, "log10_per_second": {"r²SCAN+rVV10": 6.9, "HSE06-D3(BJ)": 6.3, "rev-vdW-DF2": 7.0, "RPBE": 7.1, "ωB97M-V": 6.9}, "spread_in_decades": 0.7}, {"celsius": 250, "log10_per_second": {"r²SCAN+rVV10": 8.0, "HSE06-D3(BJ)": 7.5, "rev-vdW-DF2": 8.0, "RPBE": 8.2, "ωB97M-V": 8.0}, "spread_in_decades": 0.5}, {"celsius": 350, "log10_per_second": {"r²SCAN+rVV10": 8.7, "HSE06-D3(BJ)": 8.3, "rev-vdW-DF2": 8.8, "RPBE": 8.9, "ωB97M-V": 8.7}, "spread_in_decades": 0.5}]}]}, "notes": ["The bond Al104–F101 is already made at the path's start, so the reagent is chemically bound there, and any barrier to that bond's forming is unknown."], "states": {"about": "All of these are r²SCAN+rVV10's, unless a key names another method. An atom's number is its place in the cell, and a bonded neighbour is any atom within about 1.3 times the sum of the covalent radii, which at a saddle can be a mere contact. Energies count from the surface before the step, with any arriving gas far away. An imaginary wavenumber is from DFT's curvature along a direction that the optimiser's model gave, so its size is a lower limit. Stiff vibrations are the harmonic ones above 1300 cm⁻¹, of the atoms around the reacting bonds alone. A slab's gap and edges are those of the whole thin slab at its k-points, surface states and underside included, so they aren't the material's own. Where a molecule has no bound empty level, its LUMO is a state of its box. The dipole is the whole cell's, and is positive where its positive end is on top.", "in_order": [{"state": "the surface before the step", "is": "a minimum", "lengths_Å": {"F101–Al84": 1.64}, "bonded_neighbours_Å": {"Al84": "F101 1.64, F100 1.75, O86 1.78, O87 1.80", "F101": "Al84 1.64"}, "bader_charges_e": {"Al84": 2.6, "F101": -0.87}, "gap_eV": {"r²SCAN+rVV10": 4.63, "HSE06-D3(BJ)": 5.66}, "band_edges_from_the_vacuum_eV": {"r²SCAN+rVV10": {"highest_filled": -8.27, "lowest_empty": -3.63}, "HSE06-D3(BJ)": {"highest_filled": -9.13, "lowest_empty": -3.47}}, "dipole_e_Å": -1.2}, {"state": "the arriving gas", "is": "a molecule of AlC₂H₆Cl", "lengths_Å": {"Al104–C106": 1.94}, "bonded_neighbours_Å": {"Al104": "C110 1.94, C106 1.94, Cl105 2.11", "C106": "H107 1.09, H109 1.09, H108 1.09, Al104 1.94"}, "bader_charges_e": {"Al104": 2.36, "C106": -0.77}, "homo_lumo_gap_eV": {"r²SCAN+rVV10": 5.82, "HSE06-D3(BJ)": 6.49}}, {"state": "the adsorbed complex", "is": "a minimum off the path, the lowest that was found with the gas whole, which may lie at another site", "energy_eV": -1.98, "lengths_Å": {"Al104–C106": 1.93, "Al104–F101": 1.85, "Cl105–Al89": 2.32}, "bonded_neighbours_Å": {"Al89": "O90 1.85, O81 1.87, O78 1.88, O56 2.12, F71 1.90, Cl105 2.32", "F101": "Al84 1.76, Al104 1.85", "Al104": "F101 1.85, C110 1.93, C106 1.93, Cl105 2.36", "Cl105": "Al89 2.32, Al104 2.36", "C106": "H109 1.09, H108 1.09, H107 1.09, Al104 1.93"}, "bader_charges_e": {"Al89": 2.6, "F101": -0.92, "Al104": 2.42, "Cl105": -0.85, "C106": -0.76, "sum over the atoms from the gas": 0.07}, "gap_eV": {"r²SCAN+rVV10": 3.44, "HSE06-D3(BJ)": 4.25}, "dipole_e_Å": -1.12, "other_bonds_since_the_reactants": "O70–Al84 and Al89–Cl105 formed, and O70–Al88 parted"}, {"state": "the path's start", "is": "a minimum", "energy_eV": -1.31, "lengths_Å": {"C106–Al84": 2.1, "Al104–F101": 1.76, "Al104–C106": 2.12, "F101–Al84": 1.85}, "other_bonds_since_the_reactants": "Al75–F100 formed, and Al63–F100 parted"}, {"state": "the saddle", "is": "a saddle", "energy_eV": -0.96, "lengths_Å": {"C106–Al84": 1.98, "Al104–F101": 1.69, "Al104–C106": 2.81, "F101–Al84": 1.97}, "angles_deg": {"Al104–C106–Al84": 83, "F101–Al84–C106": 85, "C106–Al104–F101": 68, "Al84–F101–Al104": 124}, "imaginary_wavenumber_per_cm": 101, "bonded_neighbours_Å": {"Al84": "F100 1.82, F101 1.97, O86 1.83, O87 1.84, C106 1.98", "F101": "Al104 1.69, Al84 1.97", "Al104": "F101 1.69, C110 1.91, Cl105 2.13", "C106": "H108 1.09, H107 1.09, H109 1.12, Al84 1.98"}, "bader_charges_e": {"Al84": 2.56, "F101": -0.92, "Al104": 2.45, "C106": -0.68}, "gap_eV": {"r²SCAN+rVV10": 4.61, "HSE06-D3(BJ)": 5.65}, "dipole_e_Å": -0.58, "other_bonds_since_the_reactants": "Al75–F100 and Al89–Cl105 formed, and Al63–F100 parted"}, {"state": "the path's end", "is": "a minimum", "energy_eV": -1.45, "lengths_Å": {"C106–Al84": 1.94, "Al104–F101": 1.7, "Al104–C106": 4.01, "F101–Al84": 2.01}, "bonded_neighbours_Å": {"Al84": "F100 1.83, F101 2.01, O86 1.85, O87 1.86, C106 1.94", "F101": "Al104 1.70, Al84 2.01", "Al104": "F101 1.70, F71 1.84, C110 1.91, Cl105 2.18", "C106": "H108 1.09, H109 1.09, H107 1.10, Al84 1.94"}, "bader_charges_e": {"Al84": 2.54, "F101": -0.92, "Al104": 2.49, "C106": -0.72}, "gap_eV": {"r²SCAN+rVV10": 3.82, "HSE06-D3(BJ)": 4.69}, "dipole_e_Å": -0.88, "other_bonds_since_the_reactants": "F71–Al104, Al75–F100 and Al89–Cl105 formed, and Al63–F100 parted"}, {"state": "the surface after the step", "is": "a minimum", "lengths_Å": {"C106–Al84": 1.92}, "stiff_vibrations_per_cm": [1451, 1453, 3021, 3094, 3102], "bonded_neighbours_Å": {"Al84": "F100 1.78, O86 1.80, O87 1.82, C106 1.92", "C106": "H107 1.09, H108 1.09, H109 1.09, Al84 1.92"}, "bader_charges_e": {"Al84": 2.52, "C106": -0.77}, "gap_eV": {"r²SCAN+rVV10": 4.47, "HSE06-D3(BJ)": 5.33}, "band_edges_from_the_vacuum_eV": {"r²SCAN+rVV10": {"highest_filled": -7.67, "lowest_empty": -3.21}, "HSE06-D3(BJ)": {"highest_filled": -8.36, "lowest_empty": -3.03}}, "dipole_e_Å": -0.94}, {"state": "the leaving gas", "is": "a molecule of AlCH₃ClF", "lengths_Å": {"Al104–F101": 1.64}, "stiff_vibrations_per_cm": [1443, 1444, 3032, 3100, 3123], "bonded_neighbours_Å": {"F101": "Al104 1.64", "Al104": "F101 1.64, C110 1.92, Cl105 2.09"}, "bader_charges_e": {"F101": -0.89, "Al104": 2.44}, "homo_lumo_gap_eV": {"r²SCAN+rVV10": 6.89, "HSE06-D3(BJ)": 7.41}}]}, "structures": {"about": "Positions in Å of the reacting groups and the atoms that hold them, with the vacuum along +z. The minima and saddles are r²SCAN+rVV10's. The slab is periodic in its plane, so two bonded atoms may be printed a cell apart.", "the path's start": "F71 9.16 -4.00 15.80; Al84 7.63 0.09 16.08; O86 7.47 1.86 15.70; O87 6.56 -0.64 14.81; Al89 7.78 -4.96 15.12; F100 9.37 0.52 15.98; F101 8.26 -1.58 16.58; Al104 7.54 -1.66 18.19; Cl105 6.23 -3.34 18.09; C106 6.53 0.18 17.87; H107 6.94 1.05 18.38; H108 5.68 0.51 17.26; H109 5.97 -0.36 18.65; C110 8.78 -1.47 19.65; H111 9.39 -0.57 19.54; H112 8.27 -1.41 20.61; H113 9.45 -2.33 19.70", "the saddle": "F71 9.23 -3.99 15.83; Al84 7.59 0.10 16.16; O86 7.45 1.87 15.73; O87 6.56 -0.64 14.82; Al89 7.77 -4.97 15.19; F100 9.35 0.51 16.00; F101 8.34 -1.71 16.34; Al104 8.32 -2.59 17.78; Cl105 7.02 -4.27 17.76; C106 6.94 -0.15 18.01; H107 7.63 0.25 18.76; H108 5.98 0.35 18.18; H109 6.68 -1.19 18.34; C110 9.68 -2.32 19.11; H111 10.19 -1.37 18.94; H112 9.26 -2.31 20.11; H113 10.41 -3.12 19.06", "the path's end": "F71 9.34 -3.92 15.87; Al84 7.48 0.12 16.24; O86 7.44 1.88 15.64; O87 6.56 -0.66 14.82; Al89 7.71 -5.03 15.23; F100 9.26 0.47 16.09; F101 8.14 -1.73 16.66; Al104 8.85 -3.07 17.43; Cl105 7.30 -4.58 17.65; C106 6.57 0.20 17.96; H107 7.27 0.45 18.77; H108 5.79 0.96 17.98; H109 6.09 -0.75 18.23; C110 10.27 -2.80 18.68; H111 10.94 -2.01 18.33; H112 9.89 -2.48 19.66; H113 10.84 -3.71 18.83"}, "notes_on_the_results": {"doubts": ["The path's start lies 0.67 eV above the adsorbed complex. No path up to it was converged, so a higher saddle may lie there.", "At the path's start F100 has already moved 1.0 Å, and bonded to a new metal atom. That move's saddle wasn't sought, and may be the higher one."]}, "run_times": ["search for a molecule's low forms with the learned potential OrbMol-v2, 2 runs (7 to 10 atoms): 16 to 21 s each on 8 vCPUs (AMD EPYC).", "search for the step's paths with the learned potential PET-MAD and D3(BJ) (113 atoms): 6,604 s on 16 vCPUs (AMD EPYC).", "r²SCAN+rVV10 relaxation, with the learned potential PET-MAD choosing the steps, 12 runs (103 to 113 atoms): 50 to 142 s each on 16 vCPUs (AMD EPYC, AMD EPYC 9755, Intel Xeon).", "r²SCAN+rVV10 single point, with a search for lower electronic states, 15 runs (103 to 113 atoms): 39 to 200 s each on 16 vCPUs (AMD EPYC, AMD EPYC 9755, Intel Xeon).", "r²SCAN+rVV10 relaxation of a molecule in the DFT code, with the learned potential PET-MAD choosing the steps, 3 runs (7 to 10 atoms): 19 to 55 s each on 8 vCPUs (AMD EPYC, Intel Xeon).", "r²SCAN+rVV10 single point of a molecule in the DFT code, with a search for lower electronic states, 5 runs (7 to 10 atoms): 25 to 105 s each on 8 vCPUs (AMD EPYC, Intel Xeon).", "r²SCAN+rVV10 search for saddles and their ends in the DFT code, with the learned potential PET-MAD choosing the steps (113 atoms): 825 s on 16 vCPUs (AMD EPYC).", "rev-vdW-DF2 single point of a molecule in the DFT code, with a search for lower electronic states, 4 runs (7 to 10 atoms): 18 to 58 s each on 8 vCPUs (AMD EPYC, Intel Xeon).", "RPBE single point of a molecule in the DFT code, with a search for lower electronic states, 4 runs (7 to 10 atoms): 11 to 57 s each on 8 vCPUs (AMD EPYC, Intel Xeon).", "HSE06-D3(BJ) single point of a molecule in the DFT code, with a search for lower electronic states, 4 runs (7 to 10 atoms): 32 to 103 s each on 8 vCPUs (AMD EPYC, Intel Xeon).", "ωB97M-V single point of a molecule in the DFT code, with a search for lower electronic states, 2 runs (7 to 10 atoms): 50 to 226 s each on 8 vCPUs (AMD EPYC, Intel Xeon).", "rev-vdW-DF2 single point, with a search for lower electronic states, 3 runs (103 to 106 atoms): 48 to 72 s each on 16 vCPUs (AMD EPYC, AMD EPYC 9755).", "RPBE single point, with a search for lower electronic states, 3 runs (103 to 106 atoms): 21 to 49 s each on 16 vCPUs (AMD EPYC, AMD EPYC 9755, Intel Xeon).", "HSE06-D3(BJ) single point, with a search for lower electronic states, 2 runs (103 atoms): 11 to 14 s each on one H200.", "ωB97M-V single point, with a search for lower electronic states, 2 runs (103 atoms): 21 to 22 s each on one H200.", "rev-vdW-DF2 single points on 4 structures in the DFT code, with a search for lower electronic states (113 atoms): 506 s on 16 vCPUs (Intel Xeon).", "RPBE single points on 4 structures in the DFT code, with a search for lower electronic states (113 atoms): 70 s on 16 vCPUs (AMD EPYC).", "HSE06-D3(BJ) single points on 4 structures in the DFT code, with a search for lower electronic states (113 atoms): 1,724 s on 16 vCPUs (Intel Xeon).", "ωB97M-V single points on 4 structures in the DFT code, with a search for lower electronic states (113 atoms): 4,149 s on 16 vCPUs (Intel Xeon).", "r²SCAN+rVV10 force constants by finite differences in the DFT code, 5 runs (103 to 113 atoms): 274 to 5,454 s each on 16 vCPUs (AMD EPYC, Intel Xeon).", "r²SCAN+rVV10 force constants by finite differences in the DFT code, 2 runs (7 to 10 atoms): 241 to 622 s each on 8 vCPUs (AMD EPYC, Intel Xeon).", "search for bound states with the learned potential PET-MAD and D3(BJ) (113 atoms): 310 s on 16 vCPUs (Intel Xeon).", "search for low forms with the learned potential PET-MAD and D3(BJ), 3 runs (99 to 106 atoms): 1,318 to 3,802 s each on 16 vCPUs (AMD EPYC).", "search for low forms with the learned potential PET-MAD and D3(BJ) (103 atoms): 2,153 s on 32 vCPUs (Intel Xeon).", "HSE06-D3(BJ) single point, with a search for lower electronic states (106 atoms): 19 s on one H100.", "ωB97M-V single point, with a search for lower electronic states (106 atoms): 27 s on one H100.", "r²SCAN+rVV10 relaxation of a molecule in the DFT code, with the learned potential OrbMol-v2 choosing the steps, 2 runs (7 to 10 atoms): 19 to 20 s each on 16 vCPUs (AMD EPYC).", "a run of the DFT code that needed more memory, 2 runs (7 to 10 atoms): 33 to 47 s each on 8 vCPUs (AMD EPYC).", "ωB97M-V single point of a molecule in the DFT code, with a search for lower electronic states, 2 runs (7 to 10 atoms): 16 to 17 s each on one H200."]}